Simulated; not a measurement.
{"formula": "BaYAuTe2S", "space_group": "Cmcm", "property": "spin–orbit splittings at the band edges", "method": {"name": "r²SCAN with spin–orbit coupling", "program": "dft", "known_error": "In our tests on 11 semiconductors with no atom heavier than tellurium, r²SCAN's split-off energies were typically 5% under the measured ones (in Carrier and Wei, arXiv:cond-mat/0403409), while its gaps are usually too narrow, and its spin splittings have had only one test against measurement (Sakano et al., arXiv:1205.3005)."}, "notes": ["The bands, and so the gap, were made self-consistent with spin–orbit coupling, with no atom moved.", "The crystal has an inversion, which with time reversal keeps every level twofold, so no band's spins are split.", "Coordinates of k are in the reciprocal axes of the conventional cell.", "The remaining notes are on the crystal's structure and ground state.", "Without spin–orbit coupling, a narrow gap in r²SCAN+rVV10 of a compound of Sb, Te, Hg or Tl can be too wide as well as too narrow."], "caution": "Some of these results are doubtful; see the notes after them.", "structure": {"cell": {"a": 4.35, "b": 14.744, "c": 10.708}, "sites": [["Ba", "4c", 0, 0.2715, 0.25], ["Y", "4a", 0, 0, 0], ["Au", "4c", 0, 0.5232, 0.25], ["Te", "8f", 0, 0.3561, 0.5544], ["S", "4c", 0, 0.9311, 0.25]], "relaxed_in": "r²SCAN+rVV10", "starting_structure": "a calculated one from the Open Quantum Materials Database"}, "values": {"r²SCAN_gap_without_the_coupling_eV": 0.97, "r²SCAN_gap_with_the_coupling_eV": 0.9, "valence_top_at": "Γ", "conduction_bottom_at": "zone-boundary point k = (0, 1, 0)", "valence_spin_splitting_meV": 0, "valence_spin_splitting_coefficient_α_eV_Å": 0, "conduction_spin_splitting_meV": 0, "conduction_spin_splitting_coefficient_α_eV_Å": 0}, "ground_state": {"method": "r²SCAN+rVV10", "program": "dft", "energy_above_hull_meV_per_atom": 73, "magnetic_order": "none"}, "notes_on_the_results": {"notes": ["Without the coupling, the valence edge at Γ has three levels within 369 meV. With it, the second pair of levels there lies 224 meV lower than the first, and the third 439 meV lower. The closest fit to one threefold level has a split-off energy of 198 meV. That doesn't count as a value, since levels so far apart may be unrelated, and fit by chance.", "Without the coupling, the conduction edge isn't a threefold level that lies clear of the other bands, so it gets no split-off energy."]}, "run_times": {"this_property": ["r²SCAN single point, 2 runs (12 atoms): 14 s (48 k-points) and 15 s (120 k-points) on 4 vCPUs (AMD EPYC).", "r²SCAN single point with band energies (12 atoms, 80 k-points, bands at 71 k-points): 12 s on 16 vCPUs (AMD EPYC).", "r²SCAN single point with band energies (12 atoms, 80 k-points, bands at 15 k-points): 16 s on 4 vCPUs (AMD EPYC).", "r²SCAN+SOC single point with band energies (12 atoms, 40 k-points, with a search for the band edges over many further k-points): 18 s on 16 vCPUs (AMD EPYC).", "Together these used 11 vCPU-minutes."]}}